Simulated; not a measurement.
{"formula": "C18H20N4O4", "space_group": "P1", "property": "band gap", "method": {"name": "HSE06, without phonons or spin–orbit coupling, but for the values that name the coupling", "program": "dft", "known_error": ""}, "notes": ["Coordinates of k are in the reciprocal axes of the conventional cell."], "structure": {"cell": {"a": 5.161, "b": 7.648, "c": 10.388, "alpha": 81.66, "beta": 81.84, "gamma": 89.24}, "sites": [["C", "1a", 0, 0, 0], ["C", "1a", 0.0248, 0.9344, 0.2693], ["C", "1a", 0.2009, 0.0764, 0.0506], ["C", "1a", 0.2124, 0.0448, 0.1835], ["C", "1a", 0.2349, 0.9502, 0.4686], ["C", "1a", 0.2306, 0.8266, 0.5981], ["C", "1a", 0.3129, 0.5662, 0.0753], ["C", "1a", 0.3722, 0.4313, 0.2994], ["C", "1a", 0.3934, 0.6037, 0.941], ["C", "1a", 0.4684, 0.4633, 0.1559], ["C", "1a", 0.4864, 0.3775, 0.5225], ["C", "1a", 0.4904, 0.5648, 0.557], ["C", "1a", 0.6283, 0.5363, 0.8858], ["C", "1a", 0.6745, 0.2584, 0.5926], ["C", "1a", 0.7032, 0.3946, 0.1003], ["C", "1a", 0.7809, 0.4303, 0.9654], ["C", "1a", 0.8123, 0.8901, 0.0826], ["C", "1a", 0.8248, 0.8577, 0.2148], ["H", "1a", 0.0451, 0.8398, 0.6607], ["H", "1a", 0.095, 0.5792, 0.5648], ["H", "1a", 0.1308, 0.6174, 0.1198], ["H", "1a", 0.2087, 0.0859, 0.4898], ["H", "1a", 0.2731, 0.6861, 0.8795], ["H", "1a", 0.2877, 0.325, 0.5478], ["H", "1a", 0.3456, 0.1602, -0.0149], ["H", "1a", 0.368, 0.1043, 0.2222], ["H", "1a", 0.3892, 0.8625, 0.6485], ["H", "1a", 0.4253, 0.9436, 0.4078], ["H", "1a", 0.6192, 0.2464, 0.6986], ["H", "1a", 0.6935, 0.5675, 0.7812], ["H", "1a", 0.6605, 0.831, 0.0409], ["H", "1a", 0.6712, 0.1262, 0.565], ["H", "1a", 0.6831, 0.7696, 0.279], ["H", "1a", 0.7495, 0.4086, 0.3446], ["H", "1a", 0.8253, 0.3121, 0.1608], ["H", "1a", 0.8734, 0.3104, 0.5666], ["H", "1a", 0.89, 0.8149, 0.453], ["H", "1a", 0.9629, 0.3772, 0.922], ["O", "1a", 0.1368, 0.4403, 0.3426], ["O", "1a", 0.1449, 0.1335, 0.7894], ["O", "1a", 0.7009, 0.6397, 0.5603], ["O", "1a", 0.8008, 0.9632, 0.8221], ["N", "1a", 0.0291, 0.8997, 0.3998], ["N", "1a", 0.2587, 0.6425, 0.5784], ["N", "1a", 0.5557, 0.3923, 0.3801], ["N", "1a", 0.9812, 0.0343, 0.8629]], "relaxed_in": "r²SCAN+rVV10", "starting_structure": "a measured one from the Crystallography Open Database"}, "values": {"band_gap_eV": 2.94, "gap_type": "indirect", "valence_top_at": "Γ", "conduction_bottom_at": "zone-boundary point k = (0.5, 0, 0)", "least_direct_gap_eV": 3.1, "least_direct_gap_at": "zone-boundary point k = (0.5, −0.5, 0)", "band_gap_with_spin_orbit_eV": 2.94}, "ground_state": {"method": "r²SCAN+rVV10", "program": "dft", "energy_above_hull_meV_per_atom": 228, "band_gap_eV": 2.24, "magnetic_order": "none"}, "notes_on_the_results": {"notes": ["Spin–orbit coupling doesn't change the gap in r²SCAN on this structure, and so is taken not to change HSE06's.", "The remaining notes are on the crystal's structure and ground state.", "Its volume ends 6% smaller than in the measured structure from which it began. The calculation leaves out thermal and zero-point expansion."]}, "run_times": {"this_property": ["HSE06 single point with band energies (46 atoms, 30 k-points, bands at 6 k-points): 36 s on 32 vCPUs (Intel Xeon).", "r²SCAN single point, 2 runs (46 atoms): 9 s (24 k-points) and 20 s (96 k-points) on 16 vCPUs (AMD EPYC).", "r²SCAN single point with band energies, 2 runs (46 atoms, 24 k-points): 10 s (bands at 37 k-points) and 19 s (bands at 107 k-points) on 16 vCPUs (AMD EPYC).", "r²SCAN+SOC single point with band energies (46 atoms, 24 k-points, with a search for the band edges over many further k-points): 1.9 min on 16 vCPUs (AMD EPYC).", "Together these used 66 vCPU-minutes.", "Of these, the runs added for a study of the band edges with spin–orbit coupling (methods run: r²SCAN, r²SCAN+SOC) used 46 vCPU-minutes.", "A calculation may also rest on runs that weren't added for it."]}}